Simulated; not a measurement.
{"property": "formation energy and charge levels of a defect in a 2D semiconductor or insulator", "host": "monolayer WSe₂ (2H) under 2% biaxial tension", "formula": "WSe2", "defect": "Ge on a site of Se", "symbol": "Ge_Se", "series": ["Atoms on a site of Se, in monolayer WSe₂ under 2% biaxial tension, with what is put in changing", "Ge_Se in monolayer WSe₂, with the biaxial strain changing"], "method": "Plane-wave PAW DFT in our DFT code, on a free-standing monolayer that repeats only in its plane, with no symmetry and no vibrations. r²SCAN+rVV10 made 68 rough relaxations in a cell of 48 sites at one k-point, from different sites, remade bonds, random moves and net spins, and from the lowest neutral shapes among 120 relaxations in a learned potential. The search had no starts from the learned potential PET-MAD. In 3,051 other cases its starts gave a neutral form over 0.1 eV (4% of a typical gap) below the other first starts' in 1.0%, and such a form of another defect in 2.4%. That test covered only neutral states. r²SCAN+rVV10 relaxed the lowest few at each charge in the main cell of 108 sites at Γ, and HSE06, which has no dispersion here, relaxed the lowest few of those, and each charge's shape at the next. r²SCAN+rVV10 also tried HSE06's lowest. rev-vdW-DF2 relaxed only r²SCAN+rVV10's lowest, or failing that HSE06's. Each of these three functionals has its own lattice, which is strained and held. Forces were brought under 0.025 eV/Å. The charges from −2 to +2 were tried. The screened hybrid is a single point on HSE06's structure. It is r²SCAN with a share of exact exchange that follows the sheet's calculated screening, from 6% at short range to 100% at long range. Spin–orbit coupling is only in the values that name it, which are single points with any moment along the normal. Each listed charge's lowest state in the main cell was tested by our DFT code's search for lower electronic states. A charged cell is corrected to a lone defect by our own form of the dielectric-slab correction (after Komsa and others, Phys. Rev. X 4, 031044), with r²SCAN+rVV10's static polarisabilities and the far atoms' potentials.", "lab_check_and_known_error": "This kind missed its lab check for levels, sites and ionisation energies, and passed it for the type of doping. The levels were measured by tunnelling in Mo and W dichalcogenides on substrates, while these sheets are free, and are themselves uncertain by 0.1 to 0.35 eV. With spin–orbit shifts added, HSE06's one-electron levels missed 21 measured depths by 0.30 eV on average (14% of the gap, against a mark of 10%), mostly by being shallower, and ordered 87% of clearly different pairs rightly. Its charge transition levels missed 12 by 0.29 eV (15%), the screened hybrid's by 0.27 (14%), and both ordered only 55% rightly. HSE06 had the measured type of doping in 24 of 26 cases, and the site, shape or spin in 10 of 14, some of them measured on thicker crystals, and two hosts' ionisation energies missed by 3% on average. Before doubtful measurements were set aside those were 25 of 29, 10 of 15 and, for three hosts, 6%. No formation energy was checked against a measurement. In r²SCAN+rVV10, and mostly in Mo and W dichalcogenides, a cell about twice as large moved formation energies and levels by 0.02 eV on average (under 1% of the mean energy or gap), though a shallow carrier's can move by 0.2. In that functional VASP repeated 49 formation energies to 0.02 eV on average (0.7% of their mean size), and 99 levels to under 0.01 eV (0.3% of the gap). In 59 cases from across this kind, a search with three times the starts found an HSE06 state that was over 0.1 eV lower (4% of a typical gap) at 10 of 195 charges, by up to 0.85 eV, though at none in a Mo or W dichalcogenide.", "definitions": "A defect counts as named while its guests stay near their sites and no other atom leaves its own by most of a bond. Other defects of the same atoms, such as swaps, weren't searched in full. Charge transition levels are thermodynamic, between the lowest shapes and spins found at each charge, and include the weakly screened energy of charging a sheet in vacuum. Of the band gaps, only the screened hybrid's and G₀W₀'s have that energy too, so a level just beyond another method's edge (a negative depth) can be inside a free sheet's gap. The screened hybrid's depths can be a few tenths of an eV too large, as its gap is mostly wider than G₀W₀'s and lacks spin–orbit coupling. A substrate or a dielectric would narrow the gap, and make donors and acceptors shallower. A carrier spreads over the cell if its mean weight on the outer half of the atoms is over 60% of that on all. A charge that is only such a carrier isn't counted, and a method that doesn't hold a charge has no value for its levels. A defect that is positive at mid-gap acts as a donor, and one that is negative as an acceptor, while a neutral one may still be a deep trap. There two charges are given where a level lies within 0.1 eV, and a neutral defect's spread carrier counts as given up. The screening length is 2π times the in-plane polarisability. One-electron levels are Kohn–Sham eigenvalues above that method's valence band, aligned by the far atoms with no charge correction. They're among the ten bands on either side of the last filled one, less those that spread over the cell. Without spin or spin–orbit coupling each holds two electrons. HSE06's solid reservoirs have r²SCAN+rVV10's cells, which are scaled to its own minimum unless they hold layers, chains or molecules. In a limit that is rich in one of the host's elements, the monolayer sets the other's, and no further compound is considered. A method in which the monolayer is unstable against its elements has no such limits. Heights count from the bent sheet, and nearest atoms are in Å from the defect's middle, with z along the normal. Moments are Hirshfeld's. A small v is a vacancy.", "notes": ["At the charge +2, HSE06 didn't hold a further hole at the defect.", "In HSE06 the level to the charge +1 lies well inside the valence band, and isn't listed.", "In HSE06 the level to the charge -2 lies well inside the conduction band, and isn't listed."], "host_values": {"lattice_constants_Å": {"HSE06": [3.353], "r²SCAN+rVV10": [3.365], "rev-vdW-DF2": [3.37]}, "bonds_in_HSE06_Å": {"W–Se": [2.54]}, "band_gap_eV": {"HSE06": 1.79, "screened hybrid": 2.29, "r²SCAN+rVV10": 1.46, "rev-vdW-DF2": 1.37, "r²SCAN+rVV10 with spin–orbit coupling": 1.17}, "valence_band_from_the_vacuum_eV": {"HSE06": -5.56, "screened hybrid": -5.84, "r²SCAN+rVV10": -5.44, "rev-vdW-DF2": -5.41, "r²SCAN+rVV10 with spin–orbit coupling": -5.17}, "static_screening_length_in_r²SCAN+rVV10_Å": 45.5, "formation_energy_eV_per_formula_unit": {"HSE06": -1.91, "r²SCAN+rVV10": -1.59, "rev-vdW-DF2": -1.45}}, "formation_energy_when_neutral_eV": {"from diamond-structure Ge and solid Se (P3_121)": {"HSE06": 3.0, "r²SCAN+rVV10": 2.97, "rev-vdW-DF2": 2.73}, "on the two limits": "They are lower bounds, since a guest's own compounds with the host's elements may form first, which can raise them by several eV.", "W-rich, with Ge from diamond-structure Ge": {"HSE06": 2.05, "r²SCAN+rVV10": 2.18, "rev-vdW-DF2": 2.01}, "Se-rich, with Ge from diamond-structure Ge": {"HSE06": 3.0, "r²SCAN+rVV10": 2.97, "rev-vdW-DF2": 2.73}}, "charge_with_the_Fermi_level_at_mid_gap": {"HSE06": "0", "screened hybrid": "0", "r²SCAN+rVV10": "0", "rev-vdW-DF2": "0"}, "charges_stable_within_the_gap": {"HSE06": [0, -1], "screened hybrid": [0, -1]}, "charge_transition_levels": [{"transition": "(0/-1)", "from_the_vacuum_eV": {"HSE06": -4.42, "screened hybrid": -4.49, "r²SCAN+rVV10": -4.46, "rev-vdW-DF2": -4.44, "r²SCAN+rVV10 with spin–orbit coupling": -4.45}, "above_the_valence_band_eV": {"HSE06": 1.15, "screened hybrid": 1.35, "r²SCAN+rVV10": 0.97, "rev-vdW-DF2": 0.97, "r²SCAN+rVV10 with spin–orbit coupling": 0.72}, "below_the_conduction_band_eV": {"HSE06": 0.65, "screened hybrid": 0.93, "r²SCAN+rVV10": 0.48, "rev-vdW-DF2": 0.4, "r²SCAN+rVV10 with spin–orbit coupling": 0.45}}], "agreement_of_the_methods": "HSE06, r²SCAN+rVV10 and rev-vdW-DF2 agree on the sign of the formation energy from the elements, and span 0.27 eV, or 9% of the largest. HSE06, screened hybrid, r²SCAN+rVV10 and rev-vdW-DF2 agree on its charge at mid-gap. From the vacuum, the 4 functionals' (0/-1) levels span 0.07 eV, or 4% of HSE06's gap.", "states": [{"charge": 0, "method": "HSE06", "net_spin_μB": 0, "structure": "One Ge lies 0.43 Å inwards from a site of Se, with 3 W at 2.47 Å and 1 Se at 2.67 Å.", "Bader_charges_e": ["Ge +0.06"], "one_electron_levels_in_the_gap_eV": {"HSE06": ["1.57: empty, 42% on Ge, 34% on W, 24% on Se"], "r²SCAN+rVV10 with spin–orbit coupling": ["0.91 (×2): empty"]}, "nearest_atoms": ["Ge 0.00 0.00 1.22", "W 1.86 1.07 -0.01", "W 0.00 -2.14 -0.01", "W -1.86 1.07 -0.01", "Se 0.00 0.00 -1.45", "Se -1.70 2.95 1.66", "Se -3.41 0.00 1.66", "Se 1.70 -2.95 1.66", "Se 3.40 0.00 1.66", "Se -1.70 -2.95 1.66", "Se 1.70 2.95 1.66"], "next_states_found": [{"higher_by_eV": {"HSE06": 0.45}, "net_spin_μB": 2, "structure": "One Ge lies 0.07 Å sideways from a site of Se, with 3 W at 2.52 and 2.59 (×2) Å."}]}, {"charge": -1, "method": "HSE06", "net_spin_μB": 1, "structure": "One Ge lies 0.08 Å inwards from a site of Se, with 3 W at 2.54 Å.", "largest_moments_μB": ["Ge 0.56", "W 0.08", "W 0.08", "W 0.08"], "Bader_charges_e": ["Ge -0.08"], "one_electron_levels_in_the_gap_eV": {"HSE06": ["0.21: up, filled, 41% on W, 37% on Ge, 22% on Se", "0.18 (×2): down, filled, 68% on W, 25% on Se, 7% on Ge", "1.67: down, empty, 44% on Ge, 34% on W, 22% on Se"], "r²SCAN+rVV10 with spin–orbit coupling": ["0.07: filled", "1.04: empty"]}, "charge_correction_eV": 0.72, "nearest_atoms": ["Ge 0.00 0.00 1.56", "W 0.00 -2.00 -0.02", "W -1.73 1.00 -0.02", "W 1.73 1.00 -0.02", "Se 0.00 0.00 -1.59", "Se -1.68 2.91 1.64", "Se 1.68 -2.91 1.64", "Se 3.36 0.00 1.64", "Se 1.68 2.91 1.64", "Se -3.36 0.00 1.64", "Se -1.68 -2.91 1.64"]}], "lowest_neutral_shapes_of_the_search": [{"method": "r²SCAN+rVV10, roughly, in the small cell", "above_the_lowest_eV": 0.0, "net_spin_μB": 0, "structure": "One Ge lies 0.43 Å inwards from a site of Se, with 3 W at 2.47 Å and 1 Se at 2.68 Å."}, {"method": "r²SCAN+rVV10, roughly, in the small cell", "above_the_lowest_eV": 0.4, "net_spin_μB": 2, "structure": "One Ge lies 0.07 Å sideways from a site of Se, with 3 W at 2.52, 2.56 and 2.61 Å."}, {"method": "r²SCAN+rVV10, roughly, in the small cell", "above_the_lowest_eV": 0.58, "net_spin_μB": 2, "structure": "One Ge lies 0.36 Å outwards from a site of Se, with 3 W at 2.75 Å."}], "run_times": ["r²SCAN+rVV10 single point in our DFT code (48 atoms): 22 s on 4 vCPUs (AMD EPYC).", "r²SCAN+rVV10 rough relaxations of the search, up to eight in turn, in our DFT code, 18 runs (48 atoms): 41 to 1,042 s each on 4 vCPUs (AMD EPYC 9755).", "relaxations with a learned potential, and not DFT (48 atoms): 12 s on one shared H100.", "r²SCAN+rVV10 single point in our DFT code, 5 runs (108 atoms): 34 to 169 s each on 16 vCPUs (AMD EPYC, AMD EPYC 9755).", "r²SCAN+rVV10 relaxation in our DFT code, 11 runs (108 atoms): 102 to 641 s each on 16 vCPUs (AMD EPYC 9755, Intel Xeon 6975P-C).", "HSE06 single point in our DFT code (108 atoms): 14 s on one H200.", "HSE06 relaxation in our DFT code, 11 runs (108 atoms): 13 to 22 s each on one H100.", "HSE06 search for a lower electronic state in our DFT code, 4 runs (108 atoms): 37 to 54 s each on one H100.", "screened hybrid single point in our DFT code (108 atoms): 32 s on one H200.", "screened hybrid single point with a search for a lower electronic state in our DFT code, 4 runs (108 atoms): 42 to 118 s each on one H100.", "rev-vdW-DF2 single point in our DFT code (108 atoms): 33 s on 16 vCPUs (AMD EPYC).", "rev-vdW-DF2 relaxation with a search for a lower electronic state in our DFT code, 4 runs (108 atoms): 111 to 322 s each on 16 vCPUs (AMD EPYC 9755, Intel Xeon 6975P-C).", "r²SCAN+rVV10 search for a lower electronic state in our DFT code, 3 runs (108 atoms): 382 to 792 s each on 16 vCPUs (AMD EPYC 9755).", "r²SCAN+rVV10 spin–orbit single point in our DFT code (108 atoms): 16 s on one H200.", "r²SCAN+rVV10 spin–orbit single point with a search for a lower electronic state in our DFT code, 3 runs (108 atoms): 20 to 39 s each on one H100."]}